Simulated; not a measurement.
{"formula": "Ba4TiN4", "space_group": "P-1", "property": "band gap under pressure", "method": {"name": "r²SCAN, from cells of slightly less and more volume with the shape and atoms relaxed, at 0 K", "program": "dft", "known_error": "In our tests of r²SCAN on nine mostly stiff crystals without moments, the gap's dE/d ln V was on average 1.0 eV from the measured one and its dE/dP 7 meV per GPa, though a soft crystal's error per GPa can be many times that."}, "notes": ["The remaining notes are on the crystal's structure and ground state.", "The gap in r²SCAN is typically 20 to 30% too narrow, by our tests."], "caution": "Some of these results are doubtful; see the notes after them.", "structure": {"cell": {"a": 6.716, "b": 6.79, "c": 9.646, "alpha": 72.2, "beta": 79.42, "gamma": 66}, "sites": [["Ba", "2i", 0.2114, 0.005, 0.0617], ["Ba", "2i", 0.2471, 0.7304, 0.4604], ["Ba", "2i", 0.2697, 0.0766, 0.6542], ["Ba", "2i", 0.2914, 0.5245, 0.8797], ["Ti", "2i", 0.2312, 0.3381, 0.2562], ["N", "2i", 0.035, 0.1746, 0.3177], ["N", "2i", 0.0755, 0.6388, 0.1373], ["N", "2i", 0.4004, 0.3141, 0.4113], ["N", "2i", 0.4591, 0.1807, 0.1267]], "relaxed_in": "r²SCAN", "starting_structure": "a calculated one from the Materials Project"}, "values": {"gap_slope_with_pressure_meV_per_GPa": null, "gap_slope_with_log_volume_eV": null, "least_direct_gap_slope_with_log_volume_eV": null, "hydrostatic_bulk_modulus_GPa": 52.4}, "ground_state": {"method": "r²SCAN", "program": "dft", "energy_above_hull_meV_per_atom": 44, "band_gap_eV": 1.13, "magnetic_order": "none"}, "notes_on_the_results": {"notes": ["With 2% less and more volume (steps of 0.02 in ln V), and the shape and atoms relaxed, the pressure changes by +1.08 and −1.02 GPa, which is a bulk modulus of 52.4 GPa. Each 1% of volume changes a by 0.39%, b by 0.52% and c by −0.08%, and the angles too.", "The r²SCAN gap changes by +57 meV when squeezed and by −33 meV when stretched. Those make no single slope. The squeezed side alone gives a dE/d ln V of −2.87 eV and the stretched side −1.63, and neither counts as a result.", "The least direct gap changes by +52 meV when squeezed and by −28 meV when stretched. Those make no single slope. The squeezed side alone gives a dE/d ln V of −2.60 eV and the stretched side −1.39, and neither counts as a result."]}, "run_times": {"this_property": ["r²SCAN relaxation in a fixed cell, 11 runs (18 atoms, 120 k-points): from 20 s (3 steps) to 56 s (6 steps) on 16 vCPUs (AMD EPYC), summing to 7.1 min.", "r²SCAN single point with band energies, 3 runs (18 atoms, 24 k-points, bands at 77 k-points): 13 to 16 s each on 16 vCPUs (AMD EPYC), summing to 43 s.", "Together these used 2.1 vCPU-hours."]}}